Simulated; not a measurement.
{"property": "core-level binding energies and their shifts (XPS)", "surface": "Si₀.₅Ge₀.₅(100)-(2×1), with one H on each dimer atom", "species": "F2 (fluorine), after a reaction on the surface. It is split into 2 × F (bonded to the surface's Si). Within the adsorbate 1 F–F bond opened. Within the slab 1 Ge–Si and 1 Si–H bonds opened and 1 Ge–H bond formed.", "structure_from": "r²SCAN+rVV10 in our DFT code relaxed it, after a search with a learned potential. That search was for the whole adsorbate and met this product on the way, so other products may lie lower, and the barrier to it wasn't calculated. In that functional it lies at -8.16 eV from the clean slab and the free adsorbate.", "series": ["Core levels of the products of the adsorption of the halogens on Si₀.₅Ge₀.₅(100)-(2×1), with one H on each dimer atom, changing the halogen", "Core levels of the products of the adsorption of fluorinating gases on Si₀.₅Ge₀.₅(100)-(2×1), with one H on each dimer atom, changing the gas", "Core levels of the products of the adsorption of F2 on H-ended (100) faces, changing the semiconductor", "Core levels of the products of the adsorption of F2 on Si₀.₅Ge₀.₅(100), changing how the surface is ended"], "slab": "The slab was cut from the bulk crystal, with 7 atomic layers and an H-capped back. The lowest 2 layers and their H are held. Here its cell has 28 Si, 28 Ge, 24 H and 2 F in all, on 1.22 nm², which makes 0.82 of the added species per nm². The alloy is one random arrangement, with each layer half Ge and every dimer Si–Ge, whereas Ge gathers at a real face.", "definition": "A binding energy is the energy that takes one electron out of that atom's core shell, with the other electrons relaxed and the nuclei held, as in the main line of an X-ray photoelectron spectrum (XPS). It counts from the clean face's vacuum level, with the substrate's own lines held where they are on the clean face, as spectra are aligned in practice. A measured spectrum counts from the sample's Fermi level, and so lies several eV lower, so it's the distances between the lines here, the substrate's included, that compare with one. A shift is this line less the other, so that a positive one is a higher binding energy. Its initial-state part is the change in the depth of the shell's Kohn–Sham level without a hole, and its final-state part is the rest, which is negative where the hole is better screened. Satellites, multiplets and vibrations are left out.", "method": "Plane-wave PAW DFT in VASP 6.6.1, in r²SCAN, HSE06 and PBEsol, all on that one structure, with a cutoff of 450 eV, real-space projectors, Gaussian smearing of 0.05 eV, a shifted 2×2 mesh, and the Coulomb kernel cut off across the vacuum. The PAW files are Si_GW, Ge_d, H and F. Each energy is the difference of two self-consistent total energies, with and without the hole (ΔSCF). The hole is spherical and has no spin, and the rest of the core is frozen. The runs have no spin. The electron leaves the slab. Our own classical correction turns the thin slab, with a hole in every cell, into a thick solid with one hole. It treats the hole as a charge in a layered dielectric (after Komsa and Pasquarello, Phys. Rev. Lett. 110, 095505, 2013), whose permittivity is the slab's own answer to a field in r²SCAN. With a hole the bands' fillings are held, with few or no empty bands, so VASP's warnings of too few bands and of their order are expected. The energy is minimised until a step gains under 3 meV, or for at most 16 steps (twice, if those still gain over 30), in PBEsol from the ground state's orbitals, and then in each other functional from the last one's. That aims at the state which grows out of the ground state, though where the hole pulls an empty level down, electrons can drift into it. Ge's 3d shell is in the valence, so a hole in its 3p shell stands in for one in 3d. HSE06 took one point of that mesh, plus r²SCAN's change from there to the whole mesh. Charges are Bader's, from critic2, and count the hole's own. They're only a rough guide to a shift, since a hole makes its atom's basin swell, and the border between two atoms of one element moves easily. So a species' gain of Bader electrons overstates what the hole draws from the slab, most of all where its atom is bonded to the surface. A bond here is a distance within about 0.4 Å of the sum of two covalent radii.", "scale": "The calculation gives only differences, so each functional is made to match one measured line of each element, which no shift depends on: F 1s at 694.31 eV in HF gas (as given by Beach, 1985); Si 2p3/2 at 107.1 eV in SiH4 gas (our estimate from the 107.3 eV that Ozaki et al., 2016 give for Si 2p, which we take for the doublet's centre); Ge 3d5/2 at 36.85 eV in GeH4 gas (our estimate from the unresolved doublet's 36.9 eV in Perry and Jolly, 1973, on a later calibration).", "known_errors": "Our lab check was on bare and ended faces of Si, Ge, diamond and SiC, small organic molecules on Si and Ge, and bare III–V faces. r²SCAN missed 31 measured shifts between two lines of one element in one sample by 0.12 eV on average, or 25% of their mean size (HSE06 by 0.12 eV and PBEsol by 0.14 eV), and by 0.6 at most, and had the right sign in 24 of the 25 of 0.2 eV or more. It missed 6 distances between lines of unlike elements by 0.17 eV on average, or 0.06% (HSE06 by 0.16 eV and PBEsol by 0.24 eV), and by 0.3 at most. In a change of those from one species or surface to another it missed by 0.23 eV, or 25% of the changes' mean size. That met our own marks. On the molecules by which we chose the PAW files, r²SCAN's shifts differed on average from those of all-electron PySCF, whose whole core relaxes, by 0.03 eV for F (3%; 8 molecules; 0.01 eV in the final-state part alone), 0.18 eV for Si (7%; 6 molecules; 0.11 eV in the final-state part alone) and 0.04 eV for Ge (1%; 5 molecules; 0.10 eV in the final-state part alone). In tests on a few insulators and semiconductors, a line moved by 0.03 eV on average and 0.16 at most with the holes twice as far apart, at the same coverage (21 holes, in PBEsol); by 0.03 eV on average and 0.10 at most with a thicker slab (9 holes, in PBEsol); by 0.01 eV on average and 0.08 at most with a finer k-mesh (15 holes, in PBEsol); by 0.03 eV on average and 0.13 at most with a cutoff of 600 eV and exact projectors (9 holes, in r²SCAN). Between our thin slabs of one compound, the distance of the substrate's own lines from each other varies by up to about 0.4 eV (0.7 in SrTiO₃). No shift of a surface species from a free molecule was checked against measurements, and such a one also has the error of the face's vacuum level. The lines are for this coverage, and include the field of the species in the other cells. In three PBEsol tests outside metals, a quarter of the coverage moved a line by 0.14 to 0.37 eV, or 14 to 27% of the species' change to the vacuum level. A line also depends on its structure: bonds 0.02 Å shorter moved one molecule's Hf 4f by 0.22 eV.", "substrate": {"about": "Its own lines are of a hole on one atom near the clean slab's middle, which is only 4 Å under its outermost atoms, moved by their initial-state shifts to the mean of that element's atoms there.", "binding_energy_eV": {"Si 2p3/2": {"r²SCAN": 103.95, "HSE06": 104.0, "PBEsol": 104.08}, "Ge 3d5/2": {"r²SCAN": 33.63, "HSE06": 33.68, "PBEsol": 33.69}}, "standard_deviation_of_those_atoms'_levels_in_r²SCAN_eV": {"Si": 0.18, "Ge": 0.12}, "electronic_permittivity_in_the_slab's_middle_in_r²SCAN": 12.2, "change_of_the_vacuum_level_from_the_clean_face's_in_r²SCAN_eV": 0.2}, "lines": [{"line": "F 1s", "atom": "F1", "which_is": "F, bonded to Si of the surface", "atoms_like_it_with_itself": 2, "bond_lengths_ang": {"surface Si": [1.6]}, "height_over_the_clean_face's_outermost_heavy_atom_ang": 1.3, "binding_energy_eV": {"r²SCAN": 690.72, "HSE06": 690.61, "PBEsol": 690.63}, "shifts": [{"from": "free F2's F bonded to F", "eV": {"r²SCAN": -6.03, "HSE06": -6.13, "PBEsol": -6.21}, "initial-state_part_in_r²SCAN_eV": -2.95, "final-state_part_in_r²SCAN_eV": -3.08}], "in_r²SCAN": {"bader_charge_without_and_with_the_hole_e": [-0.86, -0.05], "species'_gain_of_bader_electrons_with_the_hole": 0.18, "correction_for_the_hole's_images_already_included_eV": 2.45}}, {"line": "Si 2p3/2", "atom": "Si2", "which_is": "surface Si bonded to 2 Ge, and to 2 F of the species", "atoms_like_it_with_itself": 1, "bond_lengths_ang": {"Ge": [2.37, 2.37], "species F": [1.6, 1.6]}, "height_over_the_clean_face's_outermost_heavy_atom_ang": 0.0, "binding_energy_eV": {"r²SCAN": 106.19, "HSE06": 106.24, "PBEsol": 106.08}, "shifts": [{"from": "the substrate's own line", "eV": {"r²SCAN": 2.23, "HSE06": 2.23, "PBEsol": 2.0}, "initial-state_part_in_r²SCAN_eV": 1.36, "final-state_part_in_r²SCAN_eV": 0.87}], "in_r²SCAN": {"bader_charge_without_and_with_the_hole_e": [1.81, 1.37], "correction_for_the_hole's_images_already_included_eV": 2.25}}, {"line": "Ge 3d5/2", "atom": "Ge3", "which_is": "surface Ge bonded to 2 H and 2 Si", "atoms_like_it_with_itself": 1, "bond_lengths_ang": {"H": [1.52, 1.54], "Si": [2.39, 2.4]}, "height_over_the_clean_face's_outermost_heavy_atom_ang": 0.1, "binding_energy_eV": {"r²SCAN": 34.02, "HSE06": 34.05, "PBEsol": 34.02}, "shifts": [{"from": "the substrate's own line", "eV": {"r²SCAN": 0.38, "HSE06": 0.36, "PBEsol": 0.33}, "initial-state_part_in_r²SCAN_eV": -0.1, "final-state_part_in_r²SCAN_eV": 0.48}], "in_r²SCAN": {"bader_charge_without_and_with_the_hole_e": [0.39, -0.04], "correction_for_the_hole's_images_already_included_eV": 2.28}}], "agreement_of_the_functionals": {"shifts_whose_sign_they_agree_on": 3, "shifts_whose_sign_they_disagree_on": 0, "their_mean_span": "0.16 eV, or 5% of the shifts' mean size"}, "clean_face's_top_atoms'_binding_energies_in_r²SCAN_eV": ["Ge bonded to H, 2 Ge and Si, 0.0 Å deep: 33.85", "Si bonded to H and 3 Ge, 0.0 Å deep: 104.17", "Ge bonded to H, 2 Si and Ge, 0.0 Å deep: 33.84", "Ge bonded to H and 3 Si, 0.0 Å deep: 33.86", "Si bonded to H, Si and 2 Ge, 0.1 Å deep: 104.14", "Si bonded to H, 2 Si and Ge, 0.1 Å deep: 104.13", "Ge bonded to Si and 3 Ge, 1.2 Å deep: 33.63", "Si bonded to Si and 3 Ge, 1.3 Å deep: 103.95"], "structure": {"about": "In Å, with z along the outward normal. The atoms with lines are numbered, and the rest of the species and the slab's nearest atoms follow.", "cell_ang": [[11.067, 0.0, 0.0], [0.0, 11.067, 0.0], [0.0, 0.0, 21.0]], "atoms": ["F1 0.00 0.00 0.00", "Si2 0.72 -0.63 -1.28", "Ge3 -2.25 2.36 -1.24", "F 1.76 -1.68 -0.64", "H -1.68 1.74 0.03", "H -3.30 3.39 -0.80", "Ge -0.78 -1.89 -2.62", "Ge 1.98 0.92 -2.54", "Si -0.67 3.59 -2.54", "Si -3.47 0.81 -2.61", "H 3.52 -3.58 0.13", "Ge 3.91 -3.89 -1.32"]}, "run_times": ["the ground state of a slab in VASP, in PBEsol and then r²SCAN, with its answer to a field (82 atoms): 819 s on 16 vCPUs (AMD EPYC).", "the ground state of a slab in VASP, in PBEsol and then r²SCAN and then HSE06 (82 atoms): 1,489 s on 16 vCPUs (AMD EPYC).", "a core hole of a slab in VASP, in PBEsol and then r²SCAN, 3 runs (82 atoms): 348 to 620 s each on 16 vCPUs (AMD EPYC, Intel Xeon).", "a core hole of a slab in VASP, in PBEsol and then r²SCAN and then HSE06, 3 runs (82 atoms): 501 to 1,163 s each on 16 vCPUs (AMD EPYC)."]}